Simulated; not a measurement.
{"step": "AlHF* → AlH* + F*", "face": "Ni₂Al₃(10-11)", "about": "Part of a network of reactions for the thermal atomic layer deposition of Ni2Al3 on itself. The slab was cut from the crystal at rev-vdW-DF2's lattice (a = 4.023, c = 4.895 Å), and is 8.5 Å thick, with its lowest 56% of atoms held and Al outermost. In rev-vdW-DF2 it had the lowest surface energy of 27 endings of 9 low-index faces that aren't polar, each in its smallest cell, at chemical potentials midway between those of the film's equilibria with its two neighbouring solids. In rev-vdW-DF2's tests of this slab with Cl, CO and an adatom, a finer k-mesh than the energies' moved an energy of adsorption by up to 0.01 eV (0.9%), a wider cell (where the site was the same) by 0.01 eV (0.9%), and more held layers by 0.04 eV (2.9%), where the percentages are of those energies' mean size.", "method": "Plane-wave PAW DFT in our DFT code. rev-vdW-DF2 made the structures and vibrations, from starts that learned potentials proposed, and r²SCAN+rVV10, optB88-vdW and RPBE are single points on those structures. optB88-vdW is close kin to rev-vdW-DF2, so their agreement shows little, and RPBE has no dispersion, so it binds large fragments too weakly. A star marks what is adsorbed. Each fragment is alone in its cell on a clean face, where a film that grows is crowded and rough. Energies are electronic, with no zero-point energy unless they say so. The slab is Al60Ni30, with its lowest 50 atoms held, in a cell of 1.21 nm² by 25 Å, with a dipole correction. Its k-mesh is 2×2 shifted for structures and 3×3 for energies, which are extrapolated from a Gaussian smearing of 0.2 eV. Each energy had a search for lower electronic states. rev-vdW-DF2's also tested for a magnet, and the other methods have spin only where it found one. Wavenumbers are with the slab held still, so by the reduced mass the stretch of a bond to one of its atoms is too low, by up to about half where that atom is much the lighter. Reactants and products are each at their lowest found, and apart, from runs that aren't among those timed here. Atoms count as bonded within 1.22 times the sum of their covalent radii plus 0.1 Å, and hollows of different stacking aren't told apart.", "search": "The learned potential PET-MAD began 18 scans and 40 guesses with the bonds half made, and refined the lowest, which it also tried at 24 other places. Another learned potential climbed from 32 copies of the lowest tops. DFT tried 3 of the lowest paths, and a lower one may exist. Moves between sites and conformers are taken to be faster than the step. One calculator jumped between all these structures, which is the likely cause of any warning on its trajectory's energy.", "known_errors": ["Against 15 barriers of small molecules on Ru, Rh, Ir and NiAl, derived from measurements (three are those of functionals that match molecular beams, one of them RPBE), the mean absolute error was 0.41 eV (46% of the mean size) in rev-vdW-DF2, 0.50 (55%) in r²SCAN+rVV10, 0.35 (39%) in optB88-vdW and 0.16 (18%) in RPBE. On average rev-vdW-DF2 put the 7 from the gas 0.56 eV (77%) too low, the 5 splittings on the surface 0.29 eV (31%) too low and the 3 recombinations 0.28 eV (22%) too high. In rev-vdW-DF2, 29 differences between them of over 0.2 eV (0.87 on average) were 58% off, and 86% had the right sign. So rev-vdW-DF2 missed our pass mark (0.2 eV and 25%, with differences under 50% off and 85% right in sign). RPBE met it. Trends between faces are barely tested. No measured case had a halogen, a precursor or a large ligand, or was on Mo or a silicide.", "In all 26 whole reactions that were checked against tabulated enthalpies (of metal halides, carbonyls and RuO₄), all four methods put the way from the gaseous precursor to the film too far uphill, by a mean 1.6 to 1.9 eV a molecule (47% to 57% of the mean size). Their spread doesn't show this error, and how it's shared among the steps is unknown.", "A random 162 steps were searched again on PET-MAD alone, about three times as hard and from another seed. In rev-vdW-DF2 its top was over 0.1 eV lower (about 14% of a typical barrier) in 24, and that much higher in 11. Only 10 of the lower ones were converged saddles that lead to the products, and those were at most 0.5 eV lower.", "As a test of the program alone, VASP made r²SCAN+rVV10 single points on the same structures for 1099 steps of smaller fragments without spin. Its barriers differed from our DFT code's by a mean 0.004 eV (0.6% of their mean size), and by at most 0.03."], "outcome": "The top is a saddle that was converged on DFT's forces, with a negative curvature along its mode. DFT relaxations from its two sides gave the structures before and after it. Those could stop at 0.05 eV/Å, so either may be a shelf and no true minimum.", "top_above_the_reactants_eV": {"rev-vdW-DF2": 0.31, "r²SCAN+rVV10": 0.32, "optB88-vdW": 0.26, "RPBE": 0.39, "range": "0.13 eV, 41% of their mean size (0.06 eV without RPBE)"}, "reaction_energy_eV": {"rev-vdW-DF2": -0.19, "r²SCAN+rVV10": -0.25, "optB88-vdW": -0.23, "RPBE": -0.12, "range": "0.13 eV, 66% of their mean size (0.06 eV without RPBE)", "signs": "agree"}, "rates": {"about": "By transition-state theory, at kT/h over the highest in free energy of the top and the two sides, with no tunnelling, diffusion or count of equivalent paths. Where two fragments meet, a constant is per site, and is to be multiplied by both coverages. The adsorbate's atoms vibrate harmonically on a rigid slab, with imaginary modes and those under 50 cm⁻¹ raised to that, which understates the entropy of what is loosely bound.", "°C": [200, 300, 400], "forward": {"rev-vdW-DF2_zero_point_change_to_the_top_eV": -0.03, "rev-vdW-DF2_prefactor_over_the_top_at_300_°C_per_s": "1.9e+12", "log10_rate_constant_per_s": {"rev-vdW-DF2": [9.3, 9.9, 10.3], "r²SCAN+rVV10": [9.2, 9.8, 10.2], "optB88-vdW": [9.8, 10.3, 10.6], "RPBE": [8.5, 9.2, 9.7], "range": [1.3, 1.1, 0.9], "range_without_RPBE": [0.6, 0.5, 0.4]}}, "backward": {"rev-vdW-DF2_zero_point_change_to_the_top_eV": 0.0, "rev-vdW-DF2_prefactor_over_the_top_at_300_°C_per_s": "6.2e+12", "log10_rate_constant_per_s": {"rev-vdW-DF2": [7.5, 8.4, 9.1], "r²SCAN+rVV10": [6.8, 7.8, 8.6], "optB88-vdW": [7.6, 8.5, 9.1], "RPBE": [7.4, 8.4, 9.0], "range": [0.8, 0.7, 0.5], "range_without_RPBE": [0.8, 0.7, 0.5]}}}, "in_rev-vdW-DF2": {"apart": {"AlHF*": "Al to 4 Al; H to 1 Al", "AlH*": "Al to 4 Al", "F*": "F to 2 Al"}, "along_the_path": {"before": {"eV_against_the_top_on_the_structures_mesh": -0.18, "parting_Al1–F2_Å": 1.91, "bonded": "Al to 4 Al; F to 1 Al"}, "top": {"eV_against_the_top_on_the_structures_mesh": 0.0, "parting_Al1–F2_Å": 2.65, "bonded": "Al to 4 Al; F to 1 Al"}, "after": {"eV_against_the_top_on_the_structures_mesh": -0.01, "parting_Al1–F2_Å": 2.99, "bonded": "Al to 4 Al; F to 1 Al"}}, "at_the_top": {"bonds_to_the_slab_Å": {"Al1–Al(s)": [2.55, 2.67, 2.67, 2.8], "F2–Al(s)": [1.73]}, "own_bonds_Å": {"Al1–H3": 1.59}, "bader_charge_e": -0.55, "bader_charges_e": {"Al1": 1.04, "F2": -0.92, "H3": -0.67}, "work_function_eV": {"clean": 3.87, "with_it": 4.5}, "largest_move_of_a_slab_atom_Å": 0.4, "wavenumbers_cm-1": "68i 104 153 165 269 321 442 521 1869", "structure_Å": "Al1 0.00 0.00 1.94; F2 1.36 2.27 1.91; H3 0.09 0.14 3.51; Al(s) -1.53 1.12 0.05; Al(s) 1.71 -0.81 0.05; Al(s) 1.14 1.90 0.23; Al(s) -0.96 -1.61 0.21"}}, "run_times": ["a search for a fragment's poses with the learned potential PET-MAD (93 atoms): 114 s on 16 vCPUs (Intel Xeon).", "a search for a step's saddles with the learned potential PET-MAD (93 atoms): 1,863 s on 16 vCPUs (Intel Xeon).", "rev-vdW-DF2 search for a saddle and its ends in our DFT code, with the learned potential PET-MAD choosing the steps, 2 runs (93 atoms): 191 to 1,001 s each on 16 vCPUs (AMD EPYC).", "rev-vdW-DF2 relaxation of a slab in our DFT code (90 atoms): 31 s on 16 vCPUs (AMD EPYC).", "rev-vdW-DF2 single point on a slab in our DFT code, with a search for lower electronic states, 3 runs (90 to 93 atoms): 43 to 650 s each on 16 vCPUs (AMD EPYC, Intel Xeon).", "r²SCAN+rVV10 single point on a slab in our DFT code, with a search for lower electronic states, 2 runs (90 to 93 atoms): 135 to 173 s each on 16 vCPUs (AMD EPYC).", "optB88-vdW single point on a slab in our DFT code, with a search for lower electronic states, 2 runs (90 to 93 atoms): 32 to 54 s each on 16 vCPUs (AMD EPYC).", "RPBE single point on a slab in our DFT code, with a search for lower electronic states, 2 runs (90 to 93 atoms): 42 to 76 s each on 16 vCPUs (AMD EPYC, Intel Xeon).", "searches for saddles and their ends with a learned potential, and not DFT (93 atoms): 13 s on one shared H100.", "rev-vdW-DF2 force constants of an adsorbate by finite differences in our DFT code (93 atoms): 155 s on 16 vCPUs (AMD EPYC)."]}